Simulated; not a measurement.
{"property": "adsorption energy", "adsorbate": "aniline", "adsorbate_name": "aniline", "adsorbate_formula": "C6H7N", "surface": "bare monoclinic WO₃(001)", "series": ["Adsorption of ammonia and the primary amines, RNH2, on bare monoclinic WO₃(001), changing the group R", "Adsorption of substituted benzenes on bare monoclinic WO₃(001), changing the substituent", "Adsorption of aniline on bare oxides, changing the oxide"], "definition": "The energy of the slab with one adsorbate, less those of the relaxed clean slab and the free adsorbate, so that a negative one means binding. It has no zero-point, thermal or spin–orbit term.", "method": "Plane-wave PAW DFT, with a dipole correction and Gaussian smearing of 0.01 eV, extrapolated to none. r²SCAN+rVV10 relaxed the slabs at a cutoff of 570 eV with a shifted 2×2 mesh. rev-vdW-DF2, RPBE-D3, HSE06-D3 and ωB97M-V are self-consistent single points on those structures, at 510 eV (570 for ωB97M-V). D3 is the dftd3 library's, with zero damping for RPBE and Becke–Johnson damping for HSE06. The free adsorbate is in a box, at Γ, relaxed from a conformer that the learned potential OrbMol chose. The DFT code's cutoffs are the middle of a smooth edge, and its single points have its search for lower electronic states. The slab's runs have no spin, and that with the adsorbate was tested for a magnetic state.", "slab": "The slab was cut from the bulk crystal, with 4 layers of octahedra, of which the lowest 2 are held. Half of the outer W keep their upright O. Its back is bare and relaxed. Its cell has 96 O and 32 W, and one adsorbate on one side, which is 0.92 per nm².", "search": "The learned potential PET-MAD with D3 and another learned potential proposed poses from 240 starts and 64 further moves. DFT took a few steps in 10 trials, and went on to relax 4. The search was for the whole molecule, and didn't look for its reactions, whose products may lie much lower. Starts were put in contact, so a barrier may lie between the gas and a structure here.", "known_errors": "Against 25 measured energies of small molecules on bare MgO, TiO₂ and ZnO, r²SCAN+rVV10 passed our check. It missed them by 0.12 eV on average (20% of their mean), always binding too strongly, and changes between like cases by 0.08 eV (23%). The other methods' errors in the energies were 9% in rev-vdW-DF2, 17% in RPBE-D3, 24% in HSE06-D3 and 19% in ωB97M-V. In 76 adsorptions of molecules on silicon and, less often, its oxide and nitride, mostly weak ones, the mean differences from our values corrected to CCSD(T) were 8% (0.05 eV) for r²SCAN+rVV10, 10% for rev-vdW-DF2, 12% for ωB97M-V, 15% for RPBE-D3 and 17% for HSE06-D3. In 70 random cases, two searches that were at least as thorough as this one differed by over 0.05 eV in five (by up to 1.2 eV, or about 50%), and in a sixth only one of them found a minimum with the molecule whole. So a lower structure is missed in a few per cent or more. In 25 cases, 1.3 to 2 times the area moved the energy by 0.02 eV on average (1%), and 0.19 at most. In 27 cases on nine crystalline faces, a slab half as thick again moved it by 0.01 eV on average (1%) and 0.08 at most, but on rutile TiO₂(110) the thickness moved it by up to 0.3 eV (12%).", "notes": ["The crystal's relaxed lattice is up to 2.5% from the measured one (Acta Cryst. B 25, 1420), and the slab's W planes lie 3 to 4% further apart than in that relaxed crystal."], "adsorption_energy_eV": {"r²SCAN+rVV10": -1.57, "rev-vdW-DF2": -1.35, "RPBE-D3": -1.27, "HSE06-D3": -1.5, "ωB97M-V": -1.62}, "agreement": "The 5 functionals agree on the sign. They span 0.35 eV, or 22% of r²SCAN+rVV10's value.", "log10_of_the_desorption_rate_per_s": {"about": "Only an estimate, which takes the binding energy for the barrier. Its prefactor of 1e16 per second is assumed, and could be off by two or three powers of ten. Each 0.1 eV of error in the energy is about another, and r²SCAN+rVV10 mostly binds too strongly, so the true rate is probably higher, and may lie outside the range. A reaction may come first.", "150 °C": {"r²SCAN+rVV10": -3, "range_over_the_functionals": [-3, 1]}, "300 °C": {"r²SCAN+rVV10": 2, "range_over_the_functionals": [2, 5]}}, "in_r²SCAN+rVV10": {"geometry": {"about": "A bond here is a distance within 0.4 Å of the sum of two covalent radii, or 0.3 Å with H.", "binding": "Its N is bonded to 1 W of the surface. It donates 2 hydrogen bonds.", "bonds_to_the_surface": {"adsorbate N (which had bonds to 1 C and 2 H) to surface W (which had bonds to 5 O)": {"ang": [2.38], "bond_index_ICOBI": [0.29]}}, "hydrogen_bonds_ang": [{"adsorbate N–H···O": 2.07}, {"adsorbate N–H···O": 2.19}], "height_of_its_lowest_N_over_the_outermost_O_ang": 0.04, "its_most_changed_bonds_free_and_adsorbed_ang": {"C–N": [[1.39, 1.441]], "N–H": [[1.007, 1.021], [1.007, 1.019]], "C–C": [[1.399, 1.389], [1.399, 1.39], [1.386, 1.389], [1.386, 1.389]]}, "angles_free_and_adsorbed_deg": {"at its bonded N": [[112.3, 115.4, 115.4], [106.4, 108.5, 109.9]]}, "largest_move_in_the_slab_but_for_H_ang": {"O": 0.15}, "shortest_distance_to_its_periodic_images_ang": 6.05}, "parts_of_the_energy_eV": {"straining_the_slab": 0.28, "straining_the_adsorbate": 0.08, "between_its_periodic_images_without_the_slab": 0.0, "joining_the_two_in_those_shapes": -1.93}, "rVV10's_term_within_the_whole_eV": -0.46, "bader_charges_e": {"net_on_the_adsorbate's_atoms": 0.15, "at_its_closest_bonds_before_and_after": {"adsorbate N (which had bonds to 1 C and 2 H)": [-1.15, -1.17], "surface W (which had bonds to 5 O)": [3.13, 3.15]}}, "dipole_of_the_free_adsorbate_debye": 1.7, "shift_of_the_vacuum_level_on_adsorption_eV": -0.64, "other_relaxed_structures": [{"binding": "No atom of it is within bonding distance of the surface. It donates 2 hydrogen bonds.", "energy_from_the_same_zero_eV": -0.95}], "structure": {"about": "In Å, from the slab's nearest atom, with z along the outward normal.", "cell_ang": [[10.416, 0.0, 0.0], [-0.042, 10.416, 0.0], [0.0, 0.0, 37.0]], "adsorbate": ["N -2.15 -2.13 0.05", "C -1.65 -3.06 1.03", "C -2.46 -4.08 1.50", "C -1.97 -4.97 2.44", "C -0.67 -4.84 2.93", "C 0.13 -3.81 2.45", "C -0.34 -2.92 1.50", "H -1.65 -1.25 0.14", "H -3.13 -1.92 0.25", "H -3.48 -4.18 1.14", "H -2.61 -5.77 2.80", "H -0.29 -5.54 3.66", "H 1.15 -3.71 2.82", "H 0.28 -2.11 1.14"], "nearest_atoms_of_the_slab": ["O 0.00 0.00 0.00", "O -4.73 -0.44 0.00", "O -5.17 -5.21 0.02", "W -2.10 -2.66 -2.27", "O -0.72 -1.43 -2.24", "O -3.35 -1.16 -2.22", "O -3.64 -3.71 -1.70", "O -1.02 -4.06 -1.75", "W 0.36 0.10 -1.66", "O 0.46 -5.66 0.01", "W -4.72 -0.04 -1.65", "W -4.84 -5.12 -1.64", "O 1.84 -1.17 -1.70", "O -1.09 1.21 -2.17", "O 1.64 -3.76 -1.59", "O -3.34 -6.37 -1.71", "O -3.59 1.47 -1.62", "O -6.03 -1.43 -2.20"]}}, "orbital_levels_from_the_vacuum_eV": {"about": "A thin slab's edges differ from a thick crystal's, and may be those of either face. An empty level within 1.2 eV of the vacuum is left out.", "r²SCAN+rVV10": {"clean_slab_over_the_whole_zone": {"highest_filled": -8.24, "lowest_empty": -6.9}, "free_adsorbate": {"highest_filled": -5.13}, "clean_slab_on_the_mesh": {"highest_filled": -8.37, "lowest_empty": -6.31}, "with_the_adsorbate_on_the_mesh": {"highest_filled": -6.34, "lowest_empty": -5.67, "shares_of_those_on_the_adsorbate": [0.94, 0.0]}}, "HSE06": {"clean_slab_over_the_whole_zone": {"highest_filled": -8.99, "lowest_empty": -6.78}, "free_adsorbate": {"highest_filled": -5.62}, "clean_slab_on_the_mesh": {"highest_filled": -9.12, "lowest_empty": -6.17}, "with_the_adsorbate_on_the_mesh": {"highest_filled": -6.78, "lowest_empty": -5.53, "shares_of_those_on_the_adsorbate": [0.95, 0.0]}}}, "runs_below": "They are those on the slab with its adsorbate, and any that ran out of memory. The references' had like inputs, and are left out with their warnings. The first steps were stopped after six on purpose, which the DFT code can call a failure.", "run_times": ["relaxations with a learned potential, and not DFT (142 atoms): 36 s on one shared H100.", "search for poses with the learned potential PET-MAD-S 1.6.0 and D3 (142 atoms): 1,815 s on 16 vCPUs (Intel Xeon).", "r²SCAN+rVV10 first steps from several poses in the DFT code, 3 runs (142 atoms): 951 to 2,375 s each on 8 vCPUs (AMD EPYC, Intel Xeon).", "r²SCAN+rVV10 relaxation, 4 runs (142 atoms): 526 to 1,121 s each on 8 vCPUs (AMD EPYC, Intel Xeon).", "r²SCAN+rVV10 single point, 4 runs (142 atoms): 788 to 1,913 s each on 16 vCPUs (AMD EPYC, Intel Xeon).", "r²SCAN+rVV10 relaxation (142 atoms): 792 s on 16 vCPUs (AMD EPYC).", "rev-vdW-DF2 and RPBE single points (142 atoms): 146 s on 8 vCPUs (AMD EPYC).", "HSE06 single point (142 atoms): 1,165 s on 16 vCPUs (AMD EPYC).", "run in the DFT code that needed more memory: 2,234 s on 16 vCPUs (AMD EPYC).", "ωB97M-V single point (142 atoms): 1,758 s on 32 vCPUs (AMD EPYC)."]}